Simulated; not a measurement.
{"formula": "CaNi5In", "space_group": "R-3m", "property": "electric field gradients and quadrupole couplings", "method": {"name": "r²SCAN", "program": "our DFT code", "known_error": "In our tests on 74 crystals, none a known magnet or with a U, 83 quadrupole couplings lay typically 10% from the measured ones, but small ones can be far off, and in four salts with nearly degenerate d orbitals Fe's Mössbauer splittings were mostly 1.6 to 3 times too large."}, "notes": ["The gradients are for atoms at rest. Vzz is the tensor's principal value of largest size. A coupling is the size of eQVzz/h, for the isotope's tabulated quadrupole moment Q (Stone, IAEA, INDC(NDS)-0833, 2021). A site's number counts its element's sites in the structure's order.", "Spin–orbit coupling is left out, which can move the gradients at and beside In. In our tests it moved some heavy elements' by next to nothing, and Bi's in Bi₂Se₃ by over half.", "The gradients are those of the magnetic state, whose order, uneven filling of the orbitals or slight distortion can give a site a gradient or an asymmetry that the structure's symmetry forbids. Where it makes a site's atoms differ, the largest is given. An NQR line leaves out the hyperfine field of that order, which would split it.", "The remaining notes are on the crystal's structure and ground state.", "r²SCAN can give a metal moments that are too large, or that the real one lacks, and can choose the wrong order."], "caution": "Some of these results are doubtful; see the notes after them.", "structure": {"cell": {"a": 4.831, "c": 29.422}, "sites": [["Ca", "3a", 0, 0, 0], ["Ca", "3b", 0, 0, 0.5], ["Ni", "6c", 0, 0, 0.1662], ["Ni", "6c", 0, 0, 0.3004], ["Ni", "18h", 0.1658, 0.8342, 0.9005], ["In", "6c", 0, 0, 0.389]], "relaxed_in": "r²SCAN", "starting_structure": "a calculated one, made by putting other elements into a structure from the Materials Project or the Crystallography Open Database and relaxing it with the learned potential PET-OMat"}, "values": {"sites": {"Ca1": {"Vzz_1e21_V_per_m2": 0.5, "asymmetry": 0.0, "isotope": "43Ca", "quadrupole_coupling_size_MHz": 0.494, "highest_NQR_line_MHz": 0.106}, "Ca2": {"Vzz_1e21_V_per_m2": 2.02, "asymmetry": 0.0, "isotope": "43Ca", "quadrupole_coupling_size_MHz": 1.99, "highest_NQR_line_MHz": 0.427}, "Ni1": {"Vzz_1e21_V_per_m2": 1.32, "asymmetry": 0.0, "isotope": "61Ni", "quadrupole_coupling_size_MHz": 5.16, "highest_NQR_line_MHz": 2.58}, "Ni2": {"Vzz_1e21_V_per_m2": -0.67, "asymmetry": 0.0, "isotope": "61Ni", "quadrupole_coupling_size_MHz": 2.61, "highest_NQR_line_MHz": 1.3}, "Ni3": {"Vzz_1e21_V_per_m2": -1.87, "asymmetry": 0.38, "isotope": "61Ni", "quadrupole_coupling_size_MHz": 7.33, "highest_NQR_line_MHz": 3.75}, "In": {"Vzz_1e21_V_per_m2": -0.99, "asymmetry": 0.0, "Vzz_axis": "along c (towards a neighbouring Ni)", "isotope": "115In", "quadrupole_coupling_size_MHz": 18.5, "highest_NQR_line_MHz": 3.09}}}, "ground_state": {"method": "r²SCAN", "program": "our DFT code", "energy_above_hull_meV_per_atom": 12, "magnetic_order": "antiferromagnetic", "kind_of_order_is_decided_in_this_method": false}, "notes_on_the_results": {"notes": ["By Löwdin's projections, In's p orbital along the axis of Vzz holds 0.85 electrons, and the two across it 0.85 each on average. These counts move charge from anions to cations, so they compare only between sites with like neighbours, and to about 0.03 electron. In our tests an imbalance of under 0.2 electron followed the gradient poorly.", "The gradient at Ni1, Ni2 and Ni3 is less sure than the known error says. In our repeats of gradients over 0.3 × 10²¹ V/m² that passed our other checks, our DFT code's and VASP's sizes differed by over a quarter at 17 of 48 sites of Ni and 12 of 44 of Ir, against 4% of all others.", "At Ca1, Ca2, Ni1, Ni2 and Ni3, a coarser mesh of k-points may change the gradient by up to a quarter, or by 0.04 × 10²¹ V/m² where it is small.", "The remaining notes are on the crystal's structure and ground state.", "The magnetic order is undecided, since the lowest states are too close to rank with confidence."]}, "run_times": {"this_property": ["Our DFT code, r²SCAN single point with electric field gradients, 2 runs (28 atoms, spin-polarised): 48 s (169 k-points) and 72 s (289 k-points) on 16 vCPUs (AMD EPYC).", "Our DFT code, r²SCAN single point (28 atoms, 200 k-points, spin-polarised): 61 s on 16 vCPUs (AMD EPYC).", "Together these used 48 vCPU-minutes."]}}